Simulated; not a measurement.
{"formula": "Sr2IrPdN", "space_group": "P4/mmm", "property": "Bader charges", "method": {"name": "r²SCAN, with Bader's analysis of the density", "program": "our DFT code", "known_error": "In our tests on over 100 crystals, our DFT code's and VASP's mean charges of an element differed by 0.01 e in the median, and by about 0.3 e at most, in perchlorates, where our DFT code's match a calculation with all the electrons."}, "notes": ["A Bader charge is not an oxidation state: in a salt it's usually smaller, and in an alloy it also counts how the atoms share the space.", "Our own script averages the atoms' charges, and gives any maximum of the density on a bond between two like atoms of a non-metal or metalloid to those atoms.", "Electrons between the atoms, as in an electride, count as an atom's unless the density has a maximum there.", "The values leave out spin–orbit coupling."], "structure": {"cell": {"a": 5.401, "c": 3.729}, "sites": [["Sr", "2e", 0, 0.5, 0.5], ["Ir", "1a", 0, 0, 0], ["Pd", "1c", 0.5, 0.5, 0], ["N", "1b", 0, 0, 0.5]], "relaxed_in": "r²SCAN", "starting_structure": "a calculated one from the Alexandria database"}, "values": {"mean_charges_e": {"Sr": 1.39, "Ir": -0.28, "Pd": -1.19, "N": -1.32}, "mean_basin_volumes_Å3": {"Sr": 18.4, "Ir": 26.8, "Pd": 32.9, "N": 12.2}}, "ground_state": {"method": "r²SCAN", "program": "our DFT code", "energy_above_hull_meV_per_atom": 30, "magnetic_order": "none"}, "run_times": {"this_property": ["Our DFT code, r²SCAN single point with Bader charges (5 atoms, 784 k-points): 13 s on 4 vCPUs (AMD EPYC)."]}}